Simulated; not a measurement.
{"formula": "ScSn", "space_group": "I4_1/amd", "property": "relaxed structure and formation energy", "method": {"name": "r²SCAN", "program": "dft", "known_error": "On alloys and other crystals with few anions or none in our tests, it missed measured formation enthalpies by 0.05 eV per atom and volumes by 1.5% on average. Its competing phases and elements may have used one too. Put on one zero, their energies agreed within 0.13 meV per atom in nine of ten, but about one magnetic run in fifty ended in another state."}, "notes": ["A learned potential took the relaxation's first steps, and DFT finished it. No distortion of lower symmetry was looked for, except any that an order of spins or orbitals brings, so the crystal may be unstable against one.", "The values with spin–orbit coupling rest on a further run, with no atom moved. All the others leave it out.", "The hull is built from a list of measured and predicted phases of these elements, in the same method. Most of those were relaxed by a learned potential and then loosely by DFT, which in a few left the potential's cell as it was.", "In our tests the cohesive energies of 22 transition metals missed by 0.4 eV per atom on average, and a compound carries its elements' errors in proportion.", "The states at the Fermi level are averaged over about 0.1 eV.", "r²SCAN puts grey tin, the reference for Sn, about 0.1 eV per atom too far below white tin, the metal (against the real difference in Mehl et al., arXiv:2010.07168). So a metal's formation energy can be about 0.1 eV too high for each Sn atom, as our fit to measured intermetallics also finds, with a wide scatter. That changes its energy above the hull only where elemental Sn is a competing phase."], "caution": "Some of these results are doubtful; see the notes after them.", "structure": {"origin_choice": 2, "cell": {"a": 4.219, "c": 10.188}, "sites": [["Sc", "4a", 0, 0.75, 0.125], ["Sn", "4b", 0, 0.25, 0.375]], "relaxed_in": "r²SCAN", "before_relaxation": {"source": "a guess, made by putting other elements into another crystal's structure, and relaxing or resizing it with learned potentials", "space_group": "I4_1/amd", "origin_choice": 2, "cell": {"a": 4.209, "c": 10.16}, "sites": [["Sc", "4a", 0, 0.75, 0.125], ["Sn", "4b", 0, 0.25, 0.375]]}}, "values": {"formation_energy_eV_per_atom": -0.695, "energy_above_hull_meV_per_atom": 0, "cohesive_energy_eV_per_atom": 4.34, "band_gap_eV": 0.0, "states_at_fermi_level_per_eV_per_atom": 0.27, "unenhanced_sommerfeld_coefficient_mJ_per_K2_per_mol_of_atoms": 0.64, "density_g_per_cm3": 6.0, "volume_Å3_per_atom": 22.66, "magnetic_order": "none", "formation_energy_with_spin_orbit_eV_per_atom": -0.696, "band_gap_with_spin_orbit_eV": 0.0, "states_at_fermi_level_with_spin_orbit_per_eV_per_atom": 0.27, "dimensions_of_bonding": 3, "is_polar": false, "nearest_neighbours_Å": {"Sc–Sn": 2.98}, "neighbours": {"Sc": "8 Sn (4 at 2.98 and 4 at 3.31 Å) and 4 Sc at 3.31 Å [cuboctahedron]", "Sn": "8 Sc (4 at 2.98 and 4 at 3.31 Å) and 4 Sn at 3.31 Å [cuboctahedron]"}, "lowest_mixture_of_other_formulas": [{"formula": "Sc6Sn5", "space_group": "Ibam", "share_of_atoms": 0.786, "formation_energy_eV_per_atom": -0.729, "structure_is_from": "the Materials Project"}, {"formula": "ScSn2", "space_group": "I4_1/amd", "share_of_atoms": 0.214, "formation_energy_eV_per_atom": -0.473, "structure_is_from": "the Materials Project"}], "energy_above_that_mixture_meV_per_atom": -21}, "notes_on_the_results": {"notes": ["The formation energy is relative to hcp Sc (ferromagnetic in r²SCAN, unlike the real metal; the moments lower it by about 40 meV per atom) and grey Sn.", "Learned potentials relaxed some other structures of this formula and put them higher, and DFT didn't calculate them, so one may still be lower. The nearest are in space groups Cmcm and Pm-3m, and are estimated to lie about 40 and 245 meV per atom higher.", "The relaxed crystal is itself among the listed phases, one built by analogy with a form of ScPb.", "No lower state came from starting with parallel spins.", "Its electrons could fill whole bands, but these overlap the next by at least 1.57 eV."]}, "run_times": {"relaxation_and_ground_state": ["The learned potential PET-MAD, first guess at the structure, which DFT may not use (4 atoms): 8 s on 4 vCPUs (Intel Xeon).", "r²SCAN single point, 4 runs (4 atoms): from 5 s (400 k-points, light settings) to 10 s (400 k-points, spin-polarised, light settings) on 4 vCPUs (AMD EPYC), summing to 29 s.", "r²SCAN relaxation (4 atoms, 400 k-points, 5 steps): 10 s on 4 vCPUs (AMD EPYC).", "r²SCAN relaxation (4 atoms, 2,304 k-points, 5 steps): 11 s on 16 vCPUs (AMD EPYC).", "r²SCAN single point with band energies (4 atoms, 512 k-points, bands at 210 k-points): 13 s on 4 vCPUs (AMD EPYC).", "r²SCAN single point with density of states (4 atoms, 1,728 k-points): 15 s on 4 vCPUs (AMD EPYC).", "r²SCAN+SOC single point with density of states (4 atoms, 1,728 k-points): 11 s on 16 vCPUs (AMD EPYC).", "Together these used 11 vCPU-minutes."]}}